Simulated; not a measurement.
{"formula": "Ca8AsP3I4", "space_group": "R-3m", "property": "point defect", "of": {"defect": "C on P's site"}, "method": {"name": "r²SCAN+rVV10 supercell at one k-point, searched from several starting structures in PBEsol, corrected for its size, and set against HSE06's band edges", "program": "VASP 6.6.1, with our DFT code for the band edges and the permittivity, and pydefect 0.10.1 for the correction", "known_error": "Twenty-four acceptors' levels were 0.26 eV from measured ones on average, and mostly too deep; formation energies were 0.5 eV off for Schottky and Frenkel pairs, nearly all in halides, and a like calculation of neutral oxygen vacancies was 0.8 eV off."}, "notes": ["Charges from +1 to −1 were calculated, in a supercell of 64 atoms whose images lie 12.4 Å apart. There, at one mean-value k-point, away from Γ, VASP relaxed ten defect structures with PBEsol, and then, with r²SCAN+rVV10, the best at each charge that the defect held. A relaxation stops, often at its first step in the second functional, once it is predicted to gain under 4 meV more in the first or 8 meV in the second, and that gain is counted. One that runs out of steps may have up to 50 meV left. The size correction (after Kumagai and Oba) uses a static permittivity of 9.9 to 11.7 by axis.", "I₂ is taken as no richer than at 1000 K and 1 bar, and all else is at 0 K.", "Each charge's spin was chosen at a k-point that splits degenerate levels, and in PBEsol unless another came close there, so a higher one may be the true one. Only the nearest neighbours are listed, so longer bonds may be left out.", "The remaining notes are on the crystal's structure and ground state.", "The gap in r²SCAN+rVV10 is typically 20 to 30% too narrow, by our tests."], "values": {"host_band_gap_eV": 2.27, "stable_charges": [1, 0, -1], "transition_levels": [{"charges": "+1/0", "above_valence_band_eV": 0.38, "below_conduction_band_eV": 1.89}, {"charges": "0/-1", "above_valence_band_eV": 1.15, "below_conduction_band_eV": 1.12}], "formation_energy_with_fermi_level_at_valence_band_top_eV": {"+1": 1.2, "0": 1.57, "-1": 2.73}, "formation_energy_with_fermi_level_in_mid_gap_eV": 1.57, "growth_for_these_energies": {"favours_the_defect": "most", "chemical_potentials_from_elements_at_0_K_eV": {"C": -0.49, "P": -3.72}, "in_equilibrium_with": ["elemental Ca", "solid Ca₂AsI from the Materials Project", "solid Ca₂PI from the Materials Project", "solid Ca₂C₃ from our own calculations", "solid Ca₃AsI₃ from the Materials Project"]}, "unpaired_electrons": {"+1": 2, "0": 1, "-1": 0}, "capture_of_a_carrier": {"charge_before": -1, "captures": "hole", "zero_phonon_line_eV": 1.15, "relaxation_energy_eV": 0.52, "mean_phonon_energy_meV": 24, "huang_rhys_factor": 21.5, "classical_barrier_to_nonradiative_capture_eV": 0.19, "emission_peak_if_radiative_eV": 0.63, "emission_width_at_300_K_eV": 0.4}}, "structure": {"cell": {"a": 8.6, "c": 22.118}, "sites": [["Ca", "6c", 0, 0, 0.2697], ["Ca", "18h", 0.1648, 0.8352, 0.6026], ["As", "3a", 0, 0, 0], ["P", "9e", 0.5, 0, 0], ["I", "3b", 0, 0, 0.5], ["I", "9d", 0.5, 0, 0.5]], "relaxed_in": "r²SCAN+rVV10", "starting_structure": "a calculated one from the Alexandria database"}, "ground_state": {"method": "r²SCAN+rVV10", "program": "our DFT code", "energy_above_hull_meV_per_atom": 1, "magnetic_order": "none"}, "notes_on_the_results": {"notes": ["Aligned by the mean electrostatic potential, HSE06's valence-band top lies 0.25 eV below r²SCAN+rVV10's, and its conduction-band bottom 0.19 eV above r²SCAN+rVV10's, whose gap is 1.83 eV with the supercell's settings. These values leave out spin–orbit coupling, which narrows the ground state's gap by 0.06 eV. Unless it is said below, a deep level stays put while those edges move, so its depth changes by that edge's shift.", "At a charge of −1, it has 6 Ca at 2.58 Å, where P had 6 Ca at 2.85 Å. At a charge of 0, with one unpaired electron and 71% of the atoms' spin on one C, it has 6 Ca at 2.65 to 2.71 Å, where P had 6 Ca at 2.85 Å. At a charge of +1, with two unpaired electrons and 77% of the atoms' spin on one C, it has 6 Ca at 2.78 to 2.82 Å, where P had 6 Ca at 2.85 Å.", "At a charge of −1 the defect can capture a hole from the valence-band top, which frees 1.15 eV. The atoms then move, by 2.2 amu^½ Å in mass-weighted distance, and give 0.52 eV to phonons, so the emission peaks at 0.63 eV. Of that relaxation, 0.15 eV is the correction for the cell's size, mostly for the ions' polarisation beyond it. The motion and its forces are only those within the cell. By the forces that set off that motion, the phonons' mean energy is 24 meV, and so the Huang–Rhys factor is 21. That makes the band 0.27 eV wide at half its height in the cold, and 0.40 eV at 300 K. The two states' parabolas cross 0.19 eV up, which is the classical barrier to capture without light. Any error in HSE06's gap passes into these energies. Stiff modes rule the phonons' mean energy, so the Huang–Rhys factor is a lower bound. In our tests in GaN, this method's emission peaks were 0.15 to 0.9 eV too low."]}, "run_times": {"this_property": ["Our DFT code, r²SCAN single point, 2 runs (16 atoms): 11 s (25 k-points) and 24 s (108 k-points) on 4 vCPUs (Intel Xeon).", "Our DFT code, r²SCAN single point with band energies (16 atoms, 25 k-points, bands at 35 k-points): 10 s on 16 vCPUs (Intel Xeon).", "Our DFT code, r²SCAN single point with band energies, 2 runs (16 atoms): 10 s (25 k-points, bands at 3 k-points) and 22 s (50 k-points, bands at 4 k-points) on 4 vCPUs (Intel Xeon).", "Our DFT code, HSE06 single point (16 atoms, 25 k-points): 54 s on 16 vCPUs (Intel Xeon).", "Our DFT code, r²SCAN DFPT Γ-point phonons, permittivity and Born charges with their ground state (16 atoms, 50 k-points, further k-points of its own for the field's response): 1.8 min on 16 vCPUs (Intel Xeon).", "pydefect, finite-size charge corrections, 10 runs: 2 to 3 s each on 4 vCPUs, summing to 21 s.", "Its runs, timed or not, include those on the perfect crystal, and any on an element, but not those behind its hull of competing phases."]}}